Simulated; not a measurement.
{"property": "core-level binding energies and their shifts (XPS)", "surface": "bare monoclinic HfO₂(001)", "species": "ZnEt2 (diethylzinc), adsorbed whole. 3 of its C are each bonded to 1 Hf of the surface; its Zn is bonded to 2 O of the surface; 2 of its H are each bonded to 1 Hf of the surface.", "structure_from": "r²SCAN+rVV10 in our DFT code relaxed it, after a search with a learned potential. It's the lowest structure found in which the adsorbate stays whole, and its reactions, which may lead lower, weren't searched for. In that functional it lies at -1.99 eV from the clean slab and the free adsorbate.", "series": ["Core levels after adsorption of ZnEt2 on bare HfO₂, changing its form and face", "Core levels after adsorption of ZnEt2 on monoclinic HfO₂(001), changing how the surface is ended"], "slab": "The slab was cut from the bulk crystal, with 4 trilayers, of which the lowest is held. Its back is bare and relaxed. Here its cell has 64 O, 32 Hf, Zn, 4 C and 10 H in all, on 1.06 nm², which makes 0.95 of the added species per nm². The clean face is metastable, as a rearranged form of a slab of 96 atoms lies about 0.4 eV lower in r²SCAN+rVV10.", "definition": "A binding energy is the energy that takes one electron out of that atom's core shell, with the other electrons relaxed and the nuclei held, as in the main line of an X-ray photoelectron spectrum (XPS). It counts from the clean face's vacuum level, with the substrate's own lines held where they are on the clean face, as spectra are aligned in practice. A measured spectrum counts from the sample's Fermi level, and so lies several eV lower, so it's the distances between the lines here, the substrate's included, that compare with one. A shift is this line less the other, so that a positive one is a higher binding energy. Its initial-state part is the change in the depth of the shell's Kohn–Sham level without a hole, and its final-state part is the rest, which is negative where the hole is better screened. Satellites, multiplets and vibrations are left out.", "method": "Plane-wave PAW DFT in VASP 6.6.1, in r²SCAN, HSE06 and PBEsol, all on that one structure, with a cutoff of 450 eV, real-space projectors, Gaussian smearing of 0.05 eV, the Γ point, and the Coulomb kernel cut off across the vacuum. The PAW files are O, Hf_sv_GW, Zn, C and H. Each energy is the difference of two self-consistent total energies, with and without the hole (ΔSCF). The hole is spherical and has no spin, and the rest of the core is frozen. The runs have no spin. The electron leaves the slab. Our own classical correction turns the thin slab, with a hole in every cell, into a thick solid with one hole. It treats the hole as a charge in a layered dielectric (after Komsa and Pasquarello, Phys. Rev. Lett. 110, 095505, 2013), whose permittivity is the slab's own answer to a field in r²SCAN. With a hole the bands' fillings are held, with few or no empty bands, so VASP's warnings of too few bands and of their order are expected. The energy is minimised until a step gains under 3 meV, or for at most 16 steps (twice, if those still gain over 30), in PBEsol from the ground state's orbitals, and then in each other functional from the last one's. That aims at the state which grows out of the ground state, though where the hole pulls an empty level down, electrons can drift into it. Charges are Bader's, from critic2, and count the hole's own. They're only a rough guide to a shift, since a hole makes its atom's basin swell, and the border between two atoms of one element moves easily. So a species' gain of Bader electrons overstates what the hole draws from the slab, most of all where its atom is bonded to the surface. A bond here is a distance within about 0.4 Å of the sum of two covalent radii.", "scale": "The calculation gives only differences, so each functional is made to match one measured line of each element, which no shift depends on: Zn 2p3/2 at 1021.8 eV from the Fermi level in zinc (as given by the X-Ray Data Booklet), with HSE06 made to match r²SCAN on ZnMe2 gas instead; C 1s at 290.84 eV in CH4 gas (as given by Wang and Chong, 2025); Hf 4f7/2 at 14.2 eV from the Fermi level in hafnium (as given by the X-Ray Data Booklet), with HSE06 made to match r²SCAN on HfCl4 gas instead; O 1s at 539.9 eV in H2O gas (as given by Ozaki et al., 2016). ", "known_errors": "Our lab check was on OH, water and small molecules on oxides, half of them on TiO₂. r²SCAN missed 14 measured shifts between two lines of one element in one sample by 0.30 eV on average, or 11% of their mean size (HSE06 by 0.31 eV and PBEsol by 0.29 eV), and by 1.1 at most, and had the right sign in 14 of the 14 of 0.2 eV or more. It missed 4 distances between lines of unlike elements by 0.34 eV on average, or 0.16% (HSE06 by 0.26 eV and PBEsol by 0.53 eV), and by 0.5 at most. That met our own marks. It had no case like this one, with such a species on this sort of substrate, so these values' errors may be larger. A transition metal's own line in a compound is less sure: r²SCAN missed 6 measured shifts of Ti, Cr, Fe and Co between gases by 0.45 eV on average, or 18% (HSE06 by 0.30 eV). The scale of Zn and Hf is set in a metallic crystal, and carries over to other materials less well. On such scales r²SCAN's binding energies of gases were off from measurements by -0.1 to +0.1 eV for Sn, -1.2 to -0.3 eV for Ti, -1.1 to -0.3 eV for Cr, +0.3 to +0.4 eV for Fe and +0.2 to +0.9 eV for Co (at most 0.3%), and no other element was tested. A distance between such a line and another element's has that error too, and shifts between like compounds should be surer. On the molecules by which we chose the PAW files, r²SCAN's shifts differed on average from those of all-electron PySCF, whose whole core relaxes, by 0.14 eV for Zn (6%; 3 molecules; 0.29 eV in the final-state part alone), 0.05 eV for C (1%; 10 molecules; 0.03 eV in the final-state part alone), 0.04 eV for Hf (2%; 3 molecules; 0.25 eV in the final-state part alone) and 0.03 eV for O (2%; 8 molecules; 0.05 eV in the final-state part alone). In tests on a few insulators and semiconductors, a line moved by 0.03 eV on average and 0.16 at most with the holes twice as far apart, at the same coverage (21 holes, in PBEsol); by 0.03 eV on average and 0.10 at most with a thicker slab (9 holes, in PBEsol); by 0.01 eV on average and 0.08 at most with a finer k-mesh (15 holes, in PBEsol); by 0.03 eV on average and 0.13 at most with a cutoff of 600 eV and exact projectors (9 holes, in r²SCAN). Between our thin slabs of one compound, the distance of the substrate's own lines from each other varies by up to about 0.4 eV (0.7 in SrTiO₃). No shift of a surface species from a free molecule was checked against measurements, and such a one also has the error of the face's vacuum level. The lines are for this coverage, and include the field of the species in the other cells. In three PBEsol tests outside metals, a quarter of the coverage moved a line by 0.14 to 0.37 eV, or 14 to 27% of the species' change to the vacuum level. A line also depends on its structure: bonds 0.02 Å shorter moved one molecule's Hf 4f by 0.22 eV.", "substrate": {"about": "Its own lines are of a hole on one atom near the clean slab's middle, which is only 5 Å under its outermost atoms, moved by their initial-state shifts to the mean of that element's atoms there.", "binding_energy_eV": {"Hf 4f7/2": {"r²SCAN": 22.11, "HSE06": 22.1, "PBEsol": 21.76}, "O 1s": {"r²SCAN": 536.05, "HSE06": 536.04, "PBEsol": 536.18}}, "standard_deviation_of_those_atoms'_levels_in_r²SCAN_eV": {"Hf": 0.02, "O": 0.19}, "electronic_permittivity_in_the_slab's_middle_in_r²SCAN": 4.2, "change_of_the_vacuum_level_from_the_clean_face's_in_r²SCAN_eV": -0.74}, "lines": [{"line": "Zn 2p3/2", "atom": "Zn1", "which_is": "Zn in ZnEt2, bonded to 2 C, and to 2 O of the surface", "atoms_like_it_with_itself": 1, "bond_lengths_ang": {"C": [2.0, 2.14], "surface O": [2.04, 2.05]}, "height_over_the_clean_face's_outermost_heavy_atom_ang": 0.9, "binding_energy_eV": {"r²SCAN": 1026.85, "HSE06": 1026.89, "PBEsol": 1026.8}, "shifts": [{"from": "free ZnEt2's Zn bonded to 2 C", "eV": {"r²SCAN": -1.57, "HSE06": -1.52, "PBEsol": -1.56}, "initial-state_part_in_r²SCAN_eV": -0.23, "final-state_part_in_r²SCAN_eV": -1.34}], "in_r²SCAN": {"bader_charge_without_and_with_the_hole_e": [1.0, 1.54], "species'_gain_of_bader_electrons_with_the_hole": 0.24, "correction_for_the_hole's_images_already_included_eV": 3.17}}, {"line": "C 1s", "atom": "C2", "which_is": "C in ZnEt2, bonded to 2 H, C and Zn, and to Hf of the surface", "atoms_like_it_with_itself": 1, "bond_lengths_ang": {"H": [1.09, 1.1], "C": [1.54], "Zn": [2.14], "surface Hf": [2.45]}, "height_over_the_clean_face's_outermost_heavy_atom_ang": 1.4, "binding_energy_eV": {"r²SCAN": 289.35, "HSE06": 289.4, "PBEsol": 289.49}, "shifts": [{"from": "free ZnEt2's C bonded to 2 H, C and Zn", "eV": {"r²SCAN": -0.11, "HSE06": -0.06, "PBEsol": -0.13}, "initial-state_part_in_r²SCAN_eV": 1.3, "final-state_part_in_r²SCAN_eV": -1.41}], "in_r²SCAN": {"bader_charge_without_and_with_the_hole_e": [-0.51, -1.25], "species'_gain_of_bader_electrons_with_the_hole": 0.25, "correction_for_the_hole's_images_already_included_eV": 3.22}}, {"line": "C 1s", "atom": "C3", "which_is": "C in ZnEt2, bonded to 3 H and C, and to Hf of the surface", "atoms_like_it_with_itself": 2, "bond_lengths_ang": {"H": [1.09, 1.09, 1.12], "C": [1.53], "surface Hf": [2.9]}, "height_over_the_clean_face's_outermost_heavy_atom_ang": 2.0, "binding_energy_eV": {"r²SCAN": 290.59, "HSE06": 290.63, "PBEsol": 290.57}, "shifts": [{"from": "free ZnEt2's C bonded to 3 H and C", "eV": {"r²SCAN": 0.22, "HSE06": 0.26, "PBEsol": 0.17}, "initial-state_part_in_r²SCAN_eV": 1.6, "final-state_part_in_r²SCAN_eV": -1.38}], "in_r²SCAN": {"bader_charge_without_and_with_the_hole_e": [0.04, -1.05], "species'_gain_of_bader_electrons_with_the_hole": 0.17, "correction_for_the_hole's_images_already_included_eV": 3.35}}, {"line": "C 1s", "atom": "C4", "which_is": "C in ZnEt2, bonded to 2 H, C and Zn", "atoms_like_it_with_itself": 1, "bond_lengths_ang": {"H": [1.09, 1.1], "C": [1.53], "Zn": [2.0]}, "height_over_the_clean_face's_outermost_heavy_atom_ang": 1.9, "binding_energy_eV": {"r²SCAN": 289.15, "HSE06": 289.16, "PBEsol": 289.29}, "shifts": [{"from": "free ZnEt2's C bonded to 2 H, C and Zn", "eV": {"r²SCAN": -0.31, "HSE06": -0.31, "PBEsol": -0.33}, "initial-state_part_in_r²SCAN_eV": 0.94, "final-state_part_in_r²SCAN_eV": -1.25}], "in_r²SCAN": {"bader_charge_without_and_with_the_hole_e": [-0.36, -1.18], "species'_gain_of_bader_electrons_with_the_hole": 0.2, "correction_for_the_hole's_images_already_included_eV": 3.31}}, {"line": "Hf 4f7/2", "atom": "Hf5", "which_is": "surface Hf bonded to 5 O and H, and to 2 C of the species", "atoms_like_it_with_itself": 1, "bond_lengths_ang": {"O": [2.0, 2.05, 2.09, 2.12, 2.39], "H": [2.34], "species C": [2.45, 2.79]}, "height_over_the_clean_face's_outermost_heavy_atom_ang": -0.8, "binding_energy_eV": {"r²SCAN": 22.22, "HSE06": 22.22, "PBEsol": 21.86}, "shifts": [{"from": "the substrate's own line", "eV": {"r²SCAN": 0.11, "HSE06": 0.12, "PBEsol": 0.11}, "initial-state_part_in_r²SCAN_eV": 0.1, "final-state_part_in_r²SCAN_eV": 0.01}], "in_r²SCAN": {"bader_charge_without_and_with_the_hole_e": [2.58, 2.66], "correction_for_the_hole's_images_already_included_eV": 2.99}}, {"line": "O 1s", "atom": "O6", "which_is": "surface O bonded to 2 Hf, and to Zn of the species", "atoms_like_it_with_itself": 2, "bond_lengths_ang": {"Hf": [2.01, 2.12], "species Zn": [2.05]}, "height_over_the_clean_face's_outermost_heavy_atom_ang": 0.0, "binding_energy_eV": {"r²SCAN": 535.36, "HSE06": 535.33, "PBEsol": 535.51}, "shifts": [{"from": "the substrate's own line", "eV": {"r²SCAN": -0.68, "HSE06": -0.71, "PBEsol": -0.67}, "initial-state_part_in_r²SCAN_eV": -0.64, "final-state_part_in_r²SCAN_eV": -0.04}], "in_r²SCAN": {"bader_charge_without_and_with_the_hole_e": [-1.3, -0.79], "correction_for_the_hole's_images_already_included_eV": 3.04}}, {"line": "Hf 4f7/2", "atom": "Hf7", "which_is": "surface Hf bonded to 5 O and H, and to C of the species", "atoms_like_it_with_itself": 1, "bond_lengths_ang": {"O": [1.95, 1.98, 2.08, 2.21, 2.25], "H": [2.26], "species C": [2.9]}, "height_over_the_clean_face's_outermost_heavy_atom_ang": -0.8, "binding_energy_eV": {"r²SCAN": 22.36, "HSE06": 22.37, "PBEsol": 21.99}, "shifts": [{"from": "the substrate's own line", "eV": {"r²SCAN": 0.24, "HSE06": 0.27, "PBEsol": 0.23}, "initial-state_part_in_r²SCAN_eV": 0.19, "final-state_part_in_r²SCAN_eV": 0.05}], "in_r²SCAN": {"bader_charge_without_and_with_the_hole_e": [2.58, 2.69], "correction_for_the_hole's_images_already_included_eV": 2.98}}], "agreement_of_the_functionals": {"shifts_whose_sign_they_agree_on": 6, "shifts_whose_sign_they_disagree_on": 0, "other_shifts_within_0.1_eV_of_zero_in_one_or_more": 1, "their_mean_span": "0.05 eV, or 10% of the shifts' mean size"}, "clean_face's_top_atoms'_binding_energies_in_r²SCAN_eV": ["O bonded to 2 Hf, 0.3 Å deep: 535.15", "Hf bonded to 5 O, 0.9 Å deep: 22.14", "Hf bonded to 6 O, 1.1 Å deep: 21.97", "O bonded to 3 Hf, 1.7 Å deep: 536.33", "O bonded to 4 Hf, 2.0 Å deep: 536.36", "O bonded to 4 Hf, 2.6 Å deep: 536.13"], "structure": {"about": "In Å, with z along the outward normal. The atoms with lines are numbered, and the rest of the species and the slab's nearest atoms follow.", "cell_ang": [[10.179, 0.0, 0.0], [0.0, 10.368, 0.0], [0.0, 0.0, 23.0]], "atoms": ["Zn1 0.00 0.00 0.00", "C2 1.84 -0.99 0.47", "C3 -2.75 -0.48 1.09", "C4 -1.66 0.59 0.96", "Hf5 2.47 -0.01 -1.69", "O6 1.12 1.44 -0.95", "Hf7 -2.68 0.14 -1.74", "H -3.69 -0.10 1.49", "H -3.04 -1.04 0.16", "H -2.41 -1.32 1.70", "H -1.29 0.81 1.97", "H -2.09 1.54 0.63", "C 2.86 0.00 1.07", "H 2.36 0.71 1.73", "H 3.66 -0.51 1.61", "H 3.40 0.64 0.35", "H 2.32 -1.91 0.14", "H 1.21 -1.36 1.29", "O -1.43 1.40 -2.56", "O -3.94 1.43 -0.92", "O 3.64 1.39 -2.50", "Hf 0.02 2.70 -2.07", "O -0.96 -1.19 -1.36", "O 1.77 -1.49 -2.94", "O -3.35 -1.44 -2.92", "O 4.17 -1.17 -1.32", "O -3.76 1.05 -3.49", "O 1.31 1.03 -3.50", "O 1.27 -3.93 -0.92", "O 1.63 3.74 -2.96", "O -3.82 -3.86 -0.92", "Hf 0.21 -2.64 -2.11", "O -1.14 4.02 -1.17", "Hf -4.91 -2.60 -2.10", "Hf -2.29 2.19 -4.40", "Hf 2.79 2.17 -4.36", "Hf -5.06 2.65 -2.04", "Hf -4.52 -0.40 -4.76", "O -5.67 -1.84 -4.00"]}, "run_times": ["the ground state of a slab in VASP, in PBEsol and then r²SCAN and then HSE06, with its answer to a field (111 atoms): 2,423 s on 16 vCPUs (AMD EPYC).", "a core hole of a slab in VASP, in PBEsol and then r²SCAN and then HSE06, 7 runs (111 atoms): 995 to 2,027 s each on 16 vCPUs (AMD EPYC, Intel Xeon)."]}